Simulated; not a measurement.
{"formula": "MgRuO4", "space_group": "P2/c", "property": "shifts of the vibrations at Γ with pressure", "method": {"name": "harmonic modes at Γ, from force constants by displacements in r²SCAN, in cells with 1% less and more volume, with the shape and atoms relaxed, in the same magnetic order", "program": "The DFT code, with our own scripts for the modes and their slopes", "known_error": "We haven't tested a magnet's slopes against measurement, but in 14 insulators without moments, half of 62 measured slopes, all under 10 cm⁻¹ per GPa, were met within 0.4."}, "notes": ["A Grüneisen parameter is −d ln ν/d ln V, and a slope is that times the frequency over the bulk modulus, both at zero pressure and 0 K.", "In our tests, two codes' Grüneisen parameters differed by up to 0.15 for lines above 170 cm⁻¹, and mostly by up to 0.4 for those from 90 to 150, and none under 90 was compared. For a line near 90 cm⁻¹ that pressure softens fast, they were −5.9 and −4.4.", "Polar modes are taken at their transverse frequencies.", "The magnetic order lowers the symmetry, and so splits some lines. Their means are given.", "The cell's angles change too, so the axes' changes needn't add up to the volume's.", "The remaining notes are on the crystal's structure and ground state.", "r²SCAN can choose the wrong magnetic order, or give one to a crystal that really has none."], "caution": "The crystal's structure or ground state is in some doubt; see the notes after the results.", "structure": {"cell": {"a": 4.637, "b": 5.502, "c": 5.048, "beta": 92.88}, "sites": [["Mg", "2e", 0, 0.1655, 0.25], ["Ru", "2f", 0.5, 0.6623, 0.25], ["O", "4g", 0.236, 0.1328, 0.6066], ["O", "4g", 0.2881, 0.3834, 0.0701]], "relaxed_in": "r²SCAN", "starting_structure": "a calculated one from the Open Quantum Materials Database"}, "values": {"highest_mode_slope_cm-1_per_GPa": 5.2, "highest_mode_gruneisen_parameter": 0.91, "least_gruneisen_parameter_of_modes_from_50_cm-1": -1.45, "modes": [{"frequency_cm-1": 130, "symmetry": "Bg", "allowed_in": "Raman", "gruneisen_parameter": -0.9, "slope_cm-1_per_GPa": -0.8, "kinetic_energy_and_motion": "Ru 55%, O 41%"}, {"frequency_cm-1": 195, "symmetry": "Bu", "allowed_in": "infrared", "gruneisen_parameter": 0.25, "slope_cm-1_per_GPa": 0.3, "kinetic_energy_and_motion": "O 68%, Mg 25%"}, {"frequency_cm-1": 207, "symmetry": "Bg", "allowed_in": "Raman", "gruneisen_parameter": -1.45, "slope_cm-1_per_GPa": -2.1, "kinetic_energy_and_motion": "O 71%, Ru 29%"}, {"frequency_cm-1": 213, "symmetry": "Ag", "allowed_in": "Raman", "gruneisen_parameter": 0.49, "slope_cm-1_per_GPa": 0.7, "kinetic_energy_and_motion": "Ru 53%, Mg 31%, O 16%"}, {"frequency_cm-1": 242, "symmetry": "Bg", "allowed_in": "Raman", "gruneisen_parameter": 0.75, "slope_cm-1_per_GPa": 1.3, "kinetic_energy_and_motion": "O 39%, Mg 35%, Ru 26%"}, {"frequency_cm-1": 258, "symmetry": "Bu", "allowed_in": "infrared", "gruneisen_parameter": 0.24, "slope_cm-1_per_GPa": 0.4, "kinetic_energy_and_motion": "O 56%, Ru 30%"}, {"frequency_cm-1": 265, "symmetry": "Bg", "allowed_in": "Raman", "gruneisen_parameter": 1.83, "slope_cm-1_per_GPa": 3.4, "kinetic_energy_and_motion": "Mg 66%, Ru 27%"}, {"frequency_cm-1": 277, "symmetry": "Au", "allowed_in": "infrared", "gruneisen_parameter": 2.57, "slope_cm-1_per_GPa": 4.9, "kinetic_energy_and_motion": "Mg 79%"}, {"frequency_cm-1": 291, "symmetry": "Ag", "allowed_in": "Raman", "gruneisen_parameter": -0.13, "slope_cm-1_per_GPa": -0.3, "kinetic_energy_and_motion": "O 89%"}, {"frequency_cm-1": 292, "symmetry": "Bu", "allowed_in": "infrared", "gruneisen_parameter": 0.15, "slope_cm-1_per_GPa": 0.3, "kinetic_energy_and_motion": "O 81%"}, {"frequency_cm-1": 293, "symmetry": "Bg", "allowed_in": "Raman", "gruneisen_parameter": 0.32, "slope_cm-1_per_GPa": 0.7, "kinetic_energy_and_motion": "O 84%"}, {"frequency_cm-1": 319, "symmetry": "Ag", "allowed_in": "Raman", "gruneisen_parameter": 1.55, "slope_cm-1_per_GPa": 3.4, "kinetic_energy_and_motion": "Mg 44%, Ru 33%, O 23%"}, {"frequency_cm-1": 326, "symmetry": "Au", "allowed_in": "infrared", "gruneisen_parameter": 0.62, "slope_cm-1_per_GPa": 1.4, "kinetic_energy_and_motion": "O 99%"}, {"frequency_cm-1": 331, "symmetry": "Bu", "allowed_in": "infrared", "gruneisen_parameter": 1.84, "slope_cm-1_per_GPa": 4.2, "kinetic_energy_and_motion": "Mg 60%, O 27%"}, {"frequency_cm-1": 353, "symmetry": "Au", "allowed_in": "infrared", "gruneisen_parameter": 0.18, "slope_cm-1_per_GPa": 0.4, "kinetic_energy_and_motion": "O 79%, Ru 21%"}, {"frequency_cm-1": 365, "symmetry": "Bu", "allowed_in": "infrared", "gruneisen_parameter": 1.98, "slope_cm-1_per_GPa": 5.0, "kinetic_energy_and_motion": "Mg 54%, O 41%"}, {"frequency_cm-1": 368, "symmetry": "Ag", "allowed_in": "Raman", "gruneisen_parameter": 1.69, "slope_cm-1_per_GPa": 4.3, "kinetic_energy_and_motion": "O 89%"}, {"frequency_cm-1": 388, "symmetry": "Bg", "allowed_in": "Raman", "gruneisen_parameter": 1.86, "slope_cm-1_per_GPa": 5.0, "kinetic_energy_and_motion": "Mg 68%, Ru 25%"}, {"frequency_cm-1": 414, "symmetry": "Ag", "allowed_in": "Raman", "gruneisen_parameter": 0.6, "slope_cm-1_per_GPa": 1.7, "kinetic_energy_and_motion": "O 92%"}, {"frequency_cm-1": 425, "symmetry": "Bg", "allowed_in": "Raman", "gruneisen_parameter": 1.74, "slope_cm-1_per_GPa": 5.1, "kinetic_energy_and_motion": "O 72%"}, {"frequency_cm-1": 440, "symmetry": "Au", "allowed_in": "infrared", "gruneisen_parameter": 1.37, "slope_cm-1_per_GPa": 4.2, "kinetic_energy_and_motion": "O 94%"}, {"frequency_cm-1": 489, "symmetry": "Bg", "allowed_in": "Raman", "gruneisen_parameter": 0.39, "slope_cm-1_per_GPa": 1.3, "kinetic_energy_and_motion": "O 99%; stretches Ru–O"}, {"frequency_cm-1": 497, "symmetry": "Bu", "allowed_in": "infrared", "gruneisen_parameter": 0.88, "slope_cm-1_per_GPa": 3.0, "kinetic_energy_and_motion": "O 93%; stretches Ru–O"}, {"frequency_cm-1": 512, "symmetry": "Ag", "allowed_in": "Raman", "gruneisen_parameter": 0.78, "slope_cm-1_per_GPa": 2.8, "kinetic_energy_and_motion": "O 99%; stretches Ru–O"}, {"frequency_cm-1": 532, "symmetry": "Bu", "allowed_in": "infrared", "gruneisen_parameter": 1.66, "slope_cm-1_per_GPa": 6.1, "kinetic_energy_and_motion": "O 85%; stretches Ru–O"}, {"frequency_cm-1": 561, "symmetry": "Au", "allowed_in": "infrared", "gruneisen_parameter": 1.29, "slope_cm-1_per_GPa": 5.0, "kinetic_energy_and_motion": "O 92%; stretches Ru–O"}, {"frequency_cm-1": 598, "symmetry": "Au", "allowed_in": "infrared", "gruneisen_parameter": 0.79, "slope_cm-1_per_GPa": 3.3, "kinetic_energy_and_motion": "O 93%; stretches Ru–O"}, {"frequency_cm-1": 619, "symmetry": "Bg", "allowed_in": "Raman", "gruneisen_parameter": 1.14, "slope_cm-1_per_GPa": 4.9, "kinetic_energy_and_motion": "O 94%; stretches Ru–O"}, {"frequency_cm-1": 627, "symmetry": "Ag", "allowed_in": "Raman", "gruneisen_parameter": 1.13, "slope_cm-1_per_GPa": 4.9, "kinetic_energy_and_motion": "O 96%; stretches Ru–O"}, {"frequency_cm-1": 727, "symmetry": "Au", "allowed_in": "infrared", "gruneisen_parameter": 0.82, "slope_cm-1_per_GPa": 4.1, "kinetic_energy_and_motion": "O 96%; stretches Ru–O"}, {"frequency_cm-1": 734, "symmetry": "Bu", "allowed_in": "infrared", "gruneisen_parameter": 0.81, "slope_cm-1_per_GPa": 4.1, "kinetic_energy_and_motion": "O 81%, Ru 19%; stretches Ru–O"}, {"frequency_cm-1": 755, "symmetry": "Bg", "allowed_in": "Raman", "gruneisen_parameter": 1.19, "slope_cm-1_per_GPa": 6.2, "kinetic_energy_and_motion": "O 86%; stretches Ru–O"}, {"frequency_cm-1": 820, "symmetry": "Ag", "allowed_in": "Raman", "gruneisen_parameter": 0.91, "slope_cm-1_per_GPa": 5.2, "kinetic_energy_and_motion": "O 95%; stretches Ru–O"}], "bulk_modulus_GPa": 144, "percent_change_of_axes_for_1_percent_of_volume": {"a": 0.45, "b": 0.32, "c": 0.24}}, "ground_state": {"method": "r²SCAN", "program": "dft", "energy_above_hull_meV_per_atom": 43, "magnetic_order": "antiferromagnetic"}, "notes_on_the_results": {"notes": ["A separate calculation of its harmonic spectrum, by frozen waves, found no imaginary mode at its own wavevectors.", "The remaining notes are on the crystal's structure and ground state.", "In its magnetic order, a distortion shifts atoms by up to 0.07 Å, which is averaged out in the structure that is given.", "Without a U, the gap in r²SCAN of a compound with moments on an open d shell can be several times too narrow.", "The ground state leaves out spin–orbit coupling, which is strong on Ru, and can change or remove the moments, and with them the order and any gap."]}, "run_times": {"this_property": ["r²SCAN relaxation in a fixed cell, 7 runs (48 atoms, 80 k-points, spin-polarised): from 49 s (3 steps) to 2.2 min (8 steps) on 16 vCPUs (AMD EPYC), summing to 9.1 min.", "r²SCAN finite-difference Γ-point phonons with their ground state, 3 runs (48 atoms, 80 k-points, spin-polarised): 32 to 38 min each on 16 vCPUs (AMD EPYC), summing to 1.7 h.", "Together these used 30 vCPU-hours."]}}